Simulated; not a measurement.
{"formula": "YZrAg6", "space_group": "Pmm2", "property": "plasma frequency and Fermi velocity", "method": {"name": "r²SCAN", "program": "The DFT code and BoltzTraP2 26.3.1", "known_error": "In our tests on 28 metals, its plasma frequencies missed the measured ones by 13% in the median and were mostly too high, most of all in the magnets Fe and FeSn, at 1.7 and 2.6 times the measured."}, "notes": ["BoltzTraP2 interpolated the bands from 581 irreducible k-points. The sums over the Fermi surface are at 300 K, without spin–orbit coupling. The plasma frequency is Drude's, unscreened. All electrons are taken to have one mean free path λ, which isn't calculated. Correlations that make electrons heavier are left out."], "values": {"plasma_frequency_eV": 3.69, "rms_fermi_velocity_1e5_m_per_s": 4.35, "resistivity_times_mean_free_path_1e-16_ohm_m2": 17.6, "lowest_plasma_frequency_eV": 3.03, "highest_plasma_frequency_eV": 4.52, "resistivity_times_mean_free_path_along_best_axis_1e-16_ohm_m2": 12.3, "resistivity_times_mean_free_path_along_worst_axis_1e-16_ohm_m2": 26.2}, "structure": {"cell": {"a": 4.912, "b": 6.16, "c": 5.065}, "sites": [["Y", "1a", 0, 0, 0], ["Zr", "1d", 0.5, 0.5, 0.3131], ["Ag", "1b", 0, 0.5, 0.9887], ["Ag", "1c", 0.5, 0, 0.3483], ["Ag", "2g", 0, 0.2664, 0.4939], ["Ag", "2h", 0.5, 0.258, 0.8188]], "relaxed_in": "r²SCAN", "starting_structure": "a calculated one from the Open Quantum Materials Database"}, "ground_state": {"method": "r²SCAN", "program": "dft", "energy_above_hull_meV_per_atom": 29, "magnetic_order": "none"}, "notes_on_the_results": {"notes": ["The plasma frequency is 4.52 eV along b, 3.37 along c and 3.03 along a, with a root mean square of 3.69. On their own k-mesh, these sums have 0.53 states per eV and atom at the Fermi level.", "The resistivity times λ is 12.3 × 10⁻¹⁶ Ω m² along b, 19.8 along c and 26.2 along a, with a harmonic mean of 17.6."]}, "run_times": {"this_property": ["r²SCAN single point with band energies (8 atoms, 300 k-points, bands at 96 k-points): 31 s on 4 vCPUs (AMD EPYC).", "r²SCAN single point with band energies, 4 runs (8 atoms, 300 k-points): from 14 s (bands at 240 k-points) to 22 s (bands at 320 k-points) on 16 vCPUs (AMD EPYC), summing to 77 s.", "BoltzTraP2, band interpolation and Boltzmann transport, 3 runs (8 atoms): from 5 s (5 bands, 96 irreducible k-points) to 6 s (6 bands, 581 irreducible k-points) on 4 vCPUs (AMD EPYC), summing to 16 s.", "Together these used 24 vCPU-minutes."]}}